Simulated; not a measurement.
{"formula": "TlPb2Cl5", "space_group": "P2_1/c", "property": "relaxed structure and formation energy", "method": {"name": "r²SCAN+rVV10", "program": "dft"}, "notes": ["A learned potential took the relaxation's first steps, and DFT finished it. No distortion of lower symmetry was looked for, except any that an order of spins or orbitals brings, so the crystal may be unstable against one.", "The values with spin–orbit coupling rest on a further run, with no atom moved. All the others leave it out. In our tests on four compounds of Pb, formation energies lay 0.12 eV per atom below measured enthalpies on average without the coupling, and 0.03 below with it.", "The hull is built from a list of measured and predicted phases of these elements, in the same method. Most of those were relaxed by a learned potential and then loosely by DFT, which in a few left the potential's cell as it was.", "Without spin–orbit coupling, which lowers free atoms of Tl, Pb, Bi and Po, the cohesive energy is too high.", "A label such as Pb1 counts that element's sites, in the structure's order.", "The formation energy is relative to hcp Tl, fcc Pb and Cl₂ molecules.", "Our list of phases has no other structure of this formula, so none was compared.", "Without spin–orbit coupling, the gap in r²SCAN+rVV10 of a halide of Tl or Pb is typically about 10% too narrow.", "With spin–orbit coupling a gap in r²SCAN+rVV10 is usually too narrow, so it needn't be nearer the real one than the gap without."], "caution": "Some of these results are doubtful; see the notes after them.", "structure": {"cell": {"a": 8.915, "b": 7.851, "c": 12.4, "beta": 90.19}, "sites": [["Tl", "4e", 0.0109, 0.0526, 0.1666], ["Pb", "4e", 0.2464, 0.569, 0.0069], ["Pb", "4e", 0.495, 0.5167, 0.3244], ["Cl", "4e", 0.0422, 0.1777, 0.4167], ["Cl", "4e", 0.2692, 0.6868, 0.7766], ["Cl", "4e", 0.2763, 0.1556, 0.6886], ["Cl", "4e", 0.2787, 0.5389, 0.5011], ["Cl", "4e", 0.4572, 0.167, 0.4041]], "relaxed_in": "r²SCAN+rVV10", "before_relaxation": {"source": "a calculated one from the Materials Project", "space_group": "P2_1/c", "cell": {"a": 8.96, "b": 7.964, "c": 12.587, "beta": 90.13}, "sites": [["Tl", "4e", 0.0121, 0.0471, 0.1681], ["Pb", "4e", 0.247, 0.5659, 0.0057], ["Pb", "4e", 0.4926, 0.5078, 0.3243], ["Cl", "4e", 0.0402, 0.1747, 0.4165], ["Cl", "4e", 0.2702, 0.6872, 0.779], ["Cl", "4e", 0.2761, 0.1554, 0.687], ["Cl", "4e", 0.2816, 0.542, 0.5017], ["Cl", "4e", 0.4581, 0.1645, 0.4013]]}}, "values": {"formation_energy_eV_per_atom": -1.416, "energy_above_hull_meV_per_atom": 0, "cohesive_energy_eV_per_atom": 3.31, "band_gap_eV": 3.65, "gap_is_direct": true, "least_direct_gap_eV": 3.65, "density_g_per_cm3": 6.09, "volume_Å3_per_atom": 27.12, "magnetic_order": "none", "formation_energy_with_spin_orbit_eV_per_atom": -1.313, "band_gap_with_spin_orbit_eV": 3.14, "least_direct_gap_with_spin_orbit_eV": 3.14, "dimensions_of_bonding": 3, "is_polar": false, "nearest_neighbours_Å": {"Pb–Cl": 2.87, "Tl–Cl": 3.15}, "neighbours": {"Tl": "9 Cl at 3.15 to 3.76 Å", "Pb1": "7 Cl at 2.87 to 3.09 Å", "Pb2": "8 Cl at 2.91 to 3.29 Å", "Cl1": "2 Pb at 2.87 and 2.88 Å and 3 Tl (1 at 3.15, 1 at 3.26 and 1 at 3.76 Å)", "Cl2 and Cl4": "3 Pb at 2.93 to 3.13 Å and 2 Tl at 3.23 to 3.31 Å", "Cl3": "3 Pb (1 at 2.87, 1 at 2.91 and 1 at 3.29 Å, the nearest two 103° apart) and 2 Tl at 3.30 and 3.53 Å", "Cl5": "4 Pb at 2.93 to 3.10 Å"}, "lowest_mixture_of_other_formulas": [{"formula": "PbCl2", "space_group": "Pnma", "share_of_atoms": 0.625, "formation_energy_eV_per_atom": -1.464, "structure_is_from": "the Materials Project"}, {"formula": "Tl3PbCl5", "space_group": "P2_12_12_1", "share_of_atoms": 0.375, "formation_energy_eV_per_atom": -1.305, "structure_is_from": "the Materials Project"}], "energy_above_that_mixture_meV_per_atom": -12}, "measured": ["Measured: volume 27.68 Å³/atom (diffraction)."], "notes_on_the_results": {"notes": ["Through its 9 Cl, Tl shares faces with 3 Tl and 3 Pb, edges with 4 Pb, and corners with 2 Tl and 7 Pb. Through its 7 Cl, Pb1 shares a face with 1 Tl, edges with 4 Tl and 6 Pb, and corners with 1 Tl and 2 Pb. Through its 8 Cl, Pb2 shares faces with 2 Tl and 2 Pb, edges with 5 Pb, and corners with 6 Tl and 2 Pb.", "The relaxed crystal is itself among the listed phases, one from the Materials Project, and the Materials Project or the COD lists a sample in its space group.", "No moments survive from a start with parallel spins.", "The band gap is direct, at Γ.", "Its band edges weren't searched for again with spin–orbit coupling, so its gap with that may be too wide."], "on_the_method": {"known_error": "On compounds with a large volume per atom in our tests, it missed measured formation enthalpies by 0.06 eV per atom and volumes by 1.7% on average. Its competing phases and elements may have used any of our builds. Put on one zero, their energies agreed within 0.13 meV per atom in nine of ten, but about one magnetic run in fifty ended in another state."}}, "run_times": {"relaxation_and_ground_state": ["The learned potential PET-MAD, first guess at the structure, which DFT may not use (32 atoms): 8 s on 4 vCPUs (Intel Xeon).", "r²SCAN+rVV10 single point (32 atoms, 12 k-points, spin-polarised): 14 s on 16 vCPUs (AMD EPYC).", "r²SCAN+rVV10 single point (32 atoms, 8 k-points): 19 s on 4 vCPUs (AMD EPYC).", "r²SCAN+rVV10 relaxation, 2 runs (32 atoms): 18 s (48 k-points, 2 steps) and 22 s (12 k-points, 7 steps) on 16 vCPUs (AMD EPYC).", "r²SCAN+rVV10 single point with band energies, 2 runs (32 atoms, 18 k-points): 10 s (bands at 5 k-points) and 37 s (bands at 58 k-points) on 16 vCPUs (AMD EPYC).", "r²SCAN+rVV10+SOC single point with band energies (32 atoms, 8 k-points, bands at 11 k-points): 31 s on 16 vCPUs (AMD EPYC).", "Together these used 37 vCPU-minutes."]}}